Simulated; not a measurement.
{"formula": "SmNiGa4", "space_group": "Cmcm", "property": "orbital make-up of the electronic states", "method": {"name": "r²SCAN, with Löwdin's projections of the states", "program": "our DFT code", "known_error": "In our tests on 61 crystals, our DFT code and VASP agreed within 0.05 eV on a centre and 1 point on a share nine times in ten, but another choice of orbitals often changes a share by 10 to 60% of itself, and typically moves a centre by 0.1 eV, or by 0.3 for an early metal's d and 0.7 for a metal's p."}, "notes": ["Our DFT code projects the states on free atoms' orbitals, made orthogonal by Löwdin's method, and our own script averages over energy, so counts and shares are approximate.", "A shell's centre is the mean energy of the middle 80% of its filled states, over all its element's atoms, and its marks are the means around their 10% and 90% points. Its count includes its share of the bonds, so a formally empty shell has one too.", "Energies are from the Fermi level, and states are counted down to −12 eV, or −17 for Sm 5d, Ga 4s and Ga 4p. A shell may have gaps between its marks, so its centre is a mean and needn't be a level. Weight in a distant band can pull a mark far out, and the centre too.", "Densities of states are of both spins, and are converged to about 5%, except beside narrow peaks and in dips. Those at the Fermi level are averaged over about 0.1 eV, so beside a steep edge they take in its tail.", "The rest of the states lies in shells that aren't named, such as most elements' outer s, or in no orbital, as between the atoms. Most metals' empty p shells aren't projected on, so their neighbours' counts and shares take in part of that weight.", "The d shell of Sm is wide enough to take in part of the neighbours' states, so its weight in the filled states and at the Fermi level can be too high.", "The remaining notes are on the crystal's structure and ground state.", "Sm is calculated as trivalent, with its 4f electrons held in the core, so their moment and levels are left out. Its PAW file is pslibrary's, regenerated with an added f projector that was set by agreement with VASP."], "values": {"filled_shells": {"Sm 5d": {"electrons_per_atom": 2.4, "centre_eV": -2.84, "lower_mark_eV": -7.1, "upper_mark_eV": -0.6}, "Ni 3d": {"electrons_per_atom": 8.9, "centre_eV": -2.38, "lower_mark_eV": -3.6, "upper_mark_eV": -1.3}, "Ga 4s": {"electrons_per_atom": 1.1, "centre_eV": -6.55, "lower_mark_eV": -9.9, "upper_mark_eV": -2.5}, "Ga 4p": {"electrons_per_atom": 2.1, "centre_eV": -3.62, "lower_mark_eV": -8.3, "upper_mark_eV": -0.9}}, "states_at_the_fermi_level_per_eV_per_atom": 0.31, "mean_states_per_eV_per_atom_in_ranges_from_the_fermi_level": {"−1.5 to 0 eV": 0.42, "−0.3 to 0 eV": 0.34, "0 to 0.3 eV": 0.27, "0 to 1.5 eV": 0.34}, "shares_at_the_fermi_level_percent": {"Ga 4p": 45, "Sm 5d": 23, "Ni 3d": 17, "Ga 4s": 11, "the rest": 4}, "states_at_the_fermi_level_per_eV_per_atom_of_its_element": {"Sm 5d": 0.43, "Ni 3d": 0.32, "Ga 4s": 0.049, "Ga 4p": 0.21}}, "structure": {"cell": {"a": 4.1, "b": 15.404, "c": 6.535}, "sites": [["Sm", "4c", 0, 0.3843, 0.25], ["Ni", "4c", 0, 0.724, 0.25], ["Ga", "4a", 0, 0, 0], ["Ga", "4c", 0, 0.5742, 0.25], ["Ga", "8f", 0, 0.1883, 0.0529]], "relaxed_in": "r²SCAN", "starting_structure": "a calculated one from the Materials Project"}, "ground_state": {"method": "r²SCAN", "program": "our DFT code", "energy_above_hull_meV_per_atom": 18, "magnetic_order_without_4f_moments": "none"}, "notes_on_the_results": {"notes": ["Within 1.5 eV of the Fermi level the density of states, per eV and atom and averaged over about 0.1 eV, is highest (0.82) at the lower end of that range. Within 1.5 eV of the Fermi level it is lowest (0.26) at +0.25 eV."]}, "run_times": {"this_property": ["Our DFT code, r²SCAN single point with density of states (12 atoms, 486 k-points, 2,890-point k-mesh for the density of states): 57 s on 16 vCPUs (AMD EPYC)."]}}